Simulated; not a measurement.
{"formula": "CoO", "space_group": "Fm-3m", "property": "relaxed structure and ground state", "method": {"name": "r²SCANh", "program": "dft", "in_general": "The crystal is relaxed with density functional theory in a plane-wave PAW code, using r²SCANh, a hybrid of r²SCAN with a tenth of exact exchange, with spin. DFT starts from a learned potential's guess (PET-MAD or PET-OMat) where that lies near the starting structure, and from the starting structure too where the guess goes far. A few collinear magnetic orders are tried wherever a moment survives, and the relaxation keeps the starting symmetry unless such an order lowers it. All this is at 0 K, for perfectly ordered crystals, without zero-point energy, spin–orbit coupling, a Hubbard U or long-range dispersion forces. Here r²SCAN relaxes each crystal first and searches its magnetic orders. r²SCANh then relaxes it again on a coarser k-mesh, and its energy is corrected to the usual mesh by the change that r²SCAN shows between the two. That leaves an error of about 2 meV per atom in an insulator, and up to 20 in a metal. Where both functionals give a crystal no moments and a gap of over 0.15 eV, and r²SCAN shows that the coarser mesh displaces its structure, that is corrected in the same way.", "caveats": ["The hcp Co that was compared keeps the crystal's symmetry. In our tests in HSE06, a state of its d orbitals with lower symmetry lay up to 0.11 eV per atom below that, though still above fcc Co."]}, "notes": ["The hcp Co that was compared keeps the crystal's symmetry. In our tests in HSE06, a state of its d orbitals with lower symmetry lay up to 0.11 eV per atom below that, though still above fcc Co."], "values": {"volume_Å3_per_atom": 9.49, "density_g_per_cm3": 6.56, "formation_energy_eV_per_atom": -1.38, "band_gap_eV": 2.62, "least_direct_gap_eV": 3.22, "magnetic_order": "antiferromagnetic", "net_spin_moment_μB_per_formula_unit": 0.0, "largest_atomic_spin_moment_μB": 2.58}, "structure": {"cell": {"a": 4.234}, "sites": [["Co", "4a", 0, 0, 0], ["O", "4b", 0.5, 0.5, 0.5]], "relaxed_in": "r²SCANh", "starting_structure": "a measured one from the Crystallography Open Database", "before_relaxation": {"space_group": "Fm-3m", "cell": {"a": 4.263}, "sites": [["Co", "4a", 0, 0, 0], ["O", "4b", 0.5, 0.5, 0.5]]}}, "measured": ["Measured at an unlisted temperature: a = 4.263 Å (Sasaki et al., Proceedings of the Japan Academy Series B, 1979; COD 1533087). The relaxed volume is 2.0% smaller."], "notes_on_the_results": {"notes": ["Relaxed CoO: space group Fm-3m, 2 atoms in the primitive cell, 9.49 Å³ per atom, 6.56 g/cm³", "Neighbours: Co has 6 O at 2.12 Å [CoO₆ octahedron]. O has 6 Co at 2.12 Å. The shortest Co–Co distance is 2.99 Å.", "Formation energy: −1.380 eV per atom, from ferromagnetic fcc Co (space group Fm-3m; r²SCANh puts this form 136 meV per atom lower than hcp Co) and O₂ molecules.", "Magnetism: antiferromagnetic, with no net moment. Spins are opposed in half of the Co–Co pairs at 2.99 Å and in all at 4.23 Å. The spins form alternating (111) layers, 2.4 Å apart. The pairs that O bridges at over 140° are Co–O–Co at 4.23 Å (180°), all opposed. The moments within atomic spheres, whose radii are about 0.4 of each atom's shortest bond and so grow with it, are Co ±2.58 μB. r²SCAN searched the magnetic orders from 15 collinear starts, and its best with opposed spins was then relaxed in r²SCANh, as were parallel spins. In r²SCANh it lies 77 meV per Co below them.", "This order strains the crystal by up to 0.5%, which is averaged out in the structure above.", "r²SCAN had relaxed the crystal to 9.46 Å³ per atom.", "Band gap (r²SCANh): 2.62 eV, indirect. The least direct gap is 3.22 eV. That is in the zone of the magnetic cell, which is twice as large as the crystal's primitive cell and folds its bands. On this structure r²SCAN's gap is 0.87 eV, and its least direct gap is 1.42 eV."]}, "run_times": {"this_calculation": ["r²SCAN single point, 25 runs: from 1 s (2 atoms, 432 k-points, spin-polarised) to 97 s (4 atoms, 1,323 k-points, spin-polarised) on 4 vCPUs (Intel Xeon), summing to 7.3 min.", "r²SCAN single point (2 atoms, 22×22×22 k-mesh, spin-polarised): 32 s on 16 vCPUs (Intel Xeon).", "r²SCAN relaxation, 3 runs (2 atoms, spin-polarised): from 12 s (17×17×17 k-mesh, 5 steps) to 3.4 min (17×17×17 k-mesh, 10 steps) on 4 vCPUs (Intel Xeon), summing to 4.0 min.", "r²SCAN relaxation, 2 runs (spin-polarised): 10 s (4 atoms, 500 k-points, 5 steps) and 88 s (2 atoms, 23×23×23 k-mesh, 4 steps) on 16 vCPUs (Intel Xeon).", "r²SCAN relaxation, with its SCF unconverged (4 atoms, 500 k-points, spin-polarised): 17 s on 4 vCPUs (Intel Xeon).", "r²SCANh single point, 5 runs (spin-polarised): from 13 s (2 atoms, 8×8×8 k-mesh) to 49 s (4 atoms, 256 k-points) on 16 vCPUs (Intel Xeon), summing to 2.4 min.", "PBEsol+U single point, 5 runs (spin-polarised): from 2 s to 8 s (both of those: 4 atoms, 64 k-points) on 4 vCPUs (Intel Xeon), summing to 22 s.", "PBEsol+U search for the lowest filling of the orbitals, 2 runs (spin-polarised, light settings): 4 s (2 atoms, 5×5×5 k-mesh) and 7 s (4 atoms, 64 k-points) on 4 vCPUs (Intel Xeon).", "r²SCANh relaxation, 2 runs (spin-polarised): 55 s (4 atoms, 256 k-points, 4 steps) and 1.9 min (2 atoms, 8×8×8 k-mesh, 6 steps) on 16 vCPUs (Intel Xeon).", "r²SCAN single point with band energies, 3 runs (4 atoms, 1,323 k-points, spin-polarised): from 67 s (bands at 15 k-points) to 2.1 min (bands at 302 k-points) on 4 vCPUs (Intel Xeon), summing to 5.0 min.", "r²SCANh single point with band energies (4 atoms, 196 k-points, bands at 2 k-points, spin-polarised): 42 s on 16 vCPUs (AMD EPYC).", "Together these used 3.3 vCPU-hours."]}}